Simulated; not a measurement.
{"formula": "Ca2PdGa6", "space_group": "P-3m1", "property": "optical response and colour of a metal", "method": {"name": "r²SCAN", "program": "dft", "known_error": "In our tests on 21 metals, its reflectance near 633 nm missed the measured one by 4 percentage points in the median, but by 19 to 28 in copper, TiN and AuAl₂, and in an earlier test by 38 in VN."}, "notes": ["The spectrum is that of independent particles, without local fields or spin–orbit coupling. The free electrons' damping isn't calculated, but taken as 0.1 eV. The transitions between bands are smeared by 0.1 eV, and their lifetimes, which would smooth peaks and dips, are left out.", "A reflectance is a flat surface's at normal incidence, and the colour is that of its mirror reflection in daylight. They and ε are means over polarisations. The film is free-standing and has that mean ε, and the sunlight is AM1.5G. The sphere is far smaller than the wavelength, and a value for a range is a mean over photon energy.", "The lowest plasmon is taken as the first energy at which ε₁ rises through zero with an ε₂ under 2, or under 5 if that zero is sharp. The strongest peak of energy loss can lie far higher. Over 8 eV ε₁ often grazes zero, so the plasmon can be many eV wide, and another zero could have counted. Its energy hasn't been tested against measurement."], "structure": {"cell": {"a": 5.748, "c": 5.977}, "sites": [["Ca", "2d", "1/3", "2/3", 0.1317], ["Pd", "1a", 0, 0, 0], ["Ga", "6i", 0.1727, 0.8273, 0.6696]], "relaxed_in": "r²SCAN", "starting_structure": "a calculated one from the Alexandria database"}, "values": {"unscreened_plasma_energy_of_free_electrons_eV": 5.25, "least_unscreened_plasma_energy_over_polarisations_eV": 5.09, "polarisation_of_plasmon_and_onset": "none, as they are those of the mean ε", "lowest_plasmon_eV": 13.74, "interband_onset_eV": null, "reflectance_percent": {"450 nm": 58, "550 nm": 67, "633 nm": 68, "650 nm": 69}, "permittivity_at_633_nm": {"ε1": -14, "ε2": 19}, "interband_ε2": {"0.5 eV": 77, "0.75 eV": 66, "1 eV": 58, "1.25 eV": 47, "1.5 eV": 31, "2 eV": 19, "3 eV": 12, "5 eV": 5.6}, "plasmonic_quality_−ε1/ε2_at_633_nm": 0.74, "colour_CIELAB": {"L*": 85, "a*": 0, "b*": 7, "C*": 7}, "sunlight_absorbed_by_an_opaque_piece_percent": 30, "daylight_through_a_10_nm_film_percent": 25, "width_of_hyperbolic_range_eV": 0.0, "absorption_of_a_small_sphere_in_water_um2_per_um3": {"400 to 700 nm": 16, "700 to 1350 nm": 3.3}, "mean_interband_ε2_from_800_to_2500_nm": 55}, "ground_state": {"method": "r²SCAN", "program": "dft", "energy_above_hull_meV_per_atom": 66, "magnetic_order": "none"}, "notes_on_the_results": {"notes": ["The free electrons' plasma energy is 5.25 eV (5.3 across c and 5.1 along c). With the transitions between bands, the lowest plasmon lies at 13.74 eV, where the mean ε₁ rises through zero and ε₂, with the free electrons' part, is 0.36.", "The mean ε₂ of the transitions between bands is already over 1 at 0.3 eV, the lowest energy that is looked at, so no onset is given. A clear window, in which it stays under 1 just above the plasmon, is looked for only where the plasmon lies under 5 eV.", "At 633 nm, by axis, ε is −18 + 22i across c and −6.1 + 15i along c. Depending on the polarisation, it reflects 73% across c and 58% along c, a contrast of 15 points.", "The absorption of a small sphere of it in water has no strong, clear peak between 0.5 and 5 eV, but rises to 98 μm² per μm³ by 5 eV. The sphere's plasmon needs ε₁ near −3.5 and a small ε₂.", "From 2.45 eV to 3.04 eV, ε₁ is negative for one polarisation and positive for another. But to count as hyperbolic it has to be larger in size than ε₂ in both, and no such range is 0.05 eV wide. Within that stretch it comes nearest at 2.60 eV, where ε is −9.5 + 11i across c and 3.3 + 12i along c."]}, "run_times": {"this_property": ["r²SCAN single point with independent-particle optics (9 atoms, 486 k-points, 125 bands, k·p interpolation between the k-points): 96 s on 4 vCPUs (AMD EPYC)."]}}